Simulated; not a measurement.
{"series": "Loss of H from MH2Me2 as a radical, in the gas", "what_changes": "the central atom, M", "about": "These values are gathered from the members' own records, and the series may have further members that aren't given here. A pair of members is compared in the methods that have both. The methods disagree on it if two put it in opposite orders, each by more than any stated margin, and it's otherwise too close to tell if one is within that margin. Signs are counted likewise. A percentage is null where the mean size is within the margin. Agreement between methods doesn't show that they're right.", "quantities": [{"quantity": "the reaction's enthalpy at 298 K, in kJ/mol", "methods_and_checks": ["Single points, in Gaussian bases, on PBE0-D3(BJ) structures, with shared vibrational and spin–orbit terms. CCSD(T) is in a triple-zeta basis, with MP2's correction to quadruple zeta. A member may never have been made. The check that follows covers only the members that are marked as within it. On 36 measured main-group bond enthalpies (nearly all to H, halogens or alkyls, and none of them to Ga or In), ωB97M-V is off by a mean of 10 kJ/mol (3.1%), and passes the marks that were set beforehand."], "members": [{"member": "SiH2Me2", "note": "It's within the check.", "ωB97M-V": 395.3, "PBE0-D3(BJ)": 371.0, "r²SCAN-D4": 372.7, "ωB97M(2)": 393.8, "CCSD(T)": 391.6}, {"member": "GeH2Me2", "note": "It's within the check.", "ωB97M-V": 354.2, "PBE0-D3(BJ)": 343.6, "r²SCAN-D4": 345.4, "ωB97M(2)": 359.4, "CCSD(T)": 360.4}, {"member": "SnH2Me2", "note": "It's within the check.", "ωB97M-V": 319.5, "PBE0-D3(BJ)": 307.9, "r²SCAN-D4": 307.9, "ωB97M(2)": 321.8, "CCSD(T)": 322.3}], "agreement": {"margin": 4.0, "all methods": {"on_each_member's_sign": {"agree": 3, "disagree": 0}, "on_each_pair's_order": {"agree": 3, "disagree": 0}}, "PBE0-D3(BJ) against ωB97M-V": {"on_each_member's_sign": {"agree": 3, "disagree": 0}, "on_each_pair's_order": {"agree": 3, "disagree": 0}, "mean_difference": -15.5, "mean_absolute_difference_as_percent_of_the_mean_size": 4.3, "mean_absolute_difference_in_changes_between_members_as_percent_of_their_mean_size": 18.1}, "r²SCAN-D4 against ωB97M-V": {"on_each_member's_sign": {"agree": 3, "disagree": 0}, "on_each_pair's_order": {"agree": 3, "disagree": 0}, "mean_difference": -14.3, "mean_absolute_difference_as_percent_of_the_mean_size": 4.0, "mean_absolute_difference_in_changes_between_members_as_percent_of_their_mean_size": 18.2}, "ωB97M(2) against ωB97M-V": {"on_each_member's_sign": {"agree": 3, "disagree": 0}, "on_each_pair's_order": {"agree": 3, "disagree": 0}, "mean_difference": 2.0, "mean_absolute_difference_as_percent_of_the_mean_size": 0.8, "mean_absolute_difference_in_changes_between_members_as_percent_of_their_mean_size": 8.8}, "CCSD(T) against ωB97M-V": {"on_each_member's_sign": {"agree": 3, "disagree": 0}, "on_each_pair's_order": {"agree": 3, "disagree": 0}, "mean_difference": 1.77, "mean_absolute_difference_as_percent_of_the_mean_size": 1.2, "mean_absolute_difference_in_changes_between_members_as_percent_of_their_mean_size": 13.1}}}, {"quantity": "the length of the bond that breaks, in Å", "methods_and_checks": ["Relaxed in PBE0-D3(BJ), in the DFT code. On 33 measured gas-phase bond lengths, PBE0-D3(BJ) is off by a mean of 0.009 Å (0.5%), and passes the marks that were set beforehand."], "members": [{"member": "SiH2Me2", "PBE0-D3(BJ)": 1.491}, {"member": "GeH2Me2", "PBE0-D3(BJ)": 1.535}, {"member": "SnH2Me2", "PBE0-D3(BJ)": 1.717}]}]}